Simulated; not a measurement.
{"step": "Ni(CH2CHCH2)(CH2CHCH)* → Ni(CH2CHCH2)* + CH2CHCH*", "face": "NiAl(110)", "about": "Part of a network of reactions for the thermal atomic layer deposition of NiAl on itself. The slab was cut from the crystal at rev-vdW-DF2's lattice (a = 2.881 Å), and is 6.2 Å thick, with its lowest 50% of atoms held and Al and Ni outermost. In rev-vdW-DF2 it had the lowest surface energy of 8 endings of 5 low-index faces that aren't polar, each in its smallest cell, at chemical potentials midway between those of the film's equilibria with its two neighbouring solids. In rev-vdW-DF2's tests of this slab with Cl, CO and an adatom, a finer k-mesh than the energies' moved an energy of adsorption by up to 0.02 eV (1.2%), a wider cell (where the site was the same) by 0.01 eV (1.1%), and more held layers by 0.04 eV (2.9%), where the percentages are of those energies' mean size.", "method": "Plane-wave PAW DFT in our DFT code. rev-vdW-DF2 made the structures and vibrations, from starts that learned potentials proposed, and r²SCAN+rVV10, optB88-vdW and RPBE are single points on those structures. optB88-vdW is close kin to rev-vdW-DF2, so their agreement shows little, and RPBE has no dispersion, so it binds large fragments too weakly. A star marks what is adsorbed. Each fragment is alone in its cell on a clean face, where a film that grows is crowded and rough. Energies are electronic, with no zero-point energy unless they say so. The slab is Al32Ni32, with its lowest 32 atoms held, in a cell of 0.94 nm² by 22.5 Å, with a dipole correction. Its k-mesh is 2×2 shifted for structures and 3×3 for energies, which are extrapolated from a Gaussian smearing of 0.2 eV. Each energy had a search for lower electronic states. rev-vdW-DF2's also tested for a magnet, and the other methods have spin only where it found one. Wavenumbers are with the slab held still, so by the reduced mass the stretch of a bond to one of its atoms is too low, by up to about half where that atom is much the lighter. Reactants and products are each at their lowest found, and apart, from runs that aren't among those timed here. Atoms count as bonded within 1.22 times the sum of their covalent radii plus 0.1 Å, and hollows of different stacking aren't told apart.", "search": "The learned potential PET-MAD began 32 scans, and refined the lowest, which it also tried at 24 other places. Another learned potential climbed from 32 copies of the lowest tops. DFT tried 3 of the lowest paths, and a lower one may exist. Moves between sites and conformers are taken to be faster than the step. One calculator jumped between all these structures, which is the likely cause of any warning on its trajectory's energy.", "known_errors": ["Against 15 barriers of small molecules on Ru, Rh, Ir and NiAl, derived from measurements (three are those of functionals that match molecular beams, one of them RPBE), the mean absolute error was 0.41 eV (46% of the mean size) in rev-vdW-DF2, 0.50 (55%) in r²SCAN+rVV10, 0.35 (39%) in optB88-vdW and 0.16 (18%) in RPBE. On average rev-vdW-DF2 put the 7 from the gas 0.56 eV (77%) too low, the 5 splittings on the surface 0.29 eV (31%) too low and the 3 recombinations 0.28 eV (22%) too high. In rev-vdW-DF2, 29 differences between them of over 0.2 eV (0.87 on average) were 58% off, and 86% had the right sign. So rev-vdW-DF2 missed our pass mark (0.2 eV and 25%, with differences under 50% off and 85% right in sign). RPBE met it. Trends between faces are barely tested. No measured case had a halogen, a precursor or a large ligand, or was on Mo or a silicide.", "In all 26 whole reactions that were checked against tabulated enthalpies (of metal halides, carbonyls and RuO₄), all four methods put the way from the gaseous precursor to the film too far uphill, by a mean 1.6 to 1.9 eV a molecule (47% to 57% of the mean size). Their spread doesn't show this error, and how it's shared among the steps is unknown.", "A random 162 steps were searched again on PET-MAD alone, about three times as hard and from another seed. In rev-vdW-DF2 its top was over 0.1 eV lower (about 14% of a typical barrier) in 24, and that much higher in 11. Only 10 of the lower ones were converged saddles that lead to the products, and those were at most 0.5 eV lower.", "As a test of the program alone, VASP made r²SCAN+rVV10 single points on the same structures for 1099 steps of smaller fragments without spin. Its barriers differed from our DFT code's by a mean 0.004 eV (0.6% of their mean size), and by at most 0.03."], "outcome": "The top is a saddle that was converged on DFT's forces, with a negative curvature along its mode. DFT relaxations from its two sides gave the structures before and after it. Those could stop at 0.05 eV/Å, so either may be a shelf and no true minimum.", "top_above_the_reactants_eV": {"rev-vdW-DF2": 0.64, "r²SCAN+rVV10": 0.66, "optB88-vdW": 0.53, "RPBE": 0.69, "range": "0.16 eV, 25% of their mean size (0.13 eV without RPBE)"}, "reaction_energy_eV": {"rev-vdW-DF2": 0.2, "r²SCAN+rVV10": 0.2, "optB88-vdW": 0.11, "RPBE": 0.22, "range": "0.11 eV, 60% of their mean size (0.09 eV without RPBE)", "signs": "agree"}, "rates": {"about": "By transition-state theory, at kT/h over the highest in free energy of the top and the two sides, with no tunnelling, diffusion or count of equivalent paths. Where two fragments meet, a constant is per site, and is to be multiplied by both coverages. The adsorbate's atoms vibrate harmonically on a rigid slab, with imaginary modes and those under 50 cm⁻¹ raised to that, which understates the entropy of what is loosely bound.", "°C": [200, 300, 400], "forward": {"rev-vdW-DF2_zero_point_change_to_the_top_eV": -0.06, "rev-vdW-DF2_prefactor_over_the_top_at_300_°C_per_s": "5.9e+12", "log10_rate_constant_per_s": {"rev-vdW-DF2": [6.5, 7.6, 8.4], "r²SCAN+rVV10": [6.3, 7.5, 8.3], "optB88-vdW": [7.6, 8.6, 9.2], "RPBE": [6.0, 7.2, 8.1], "range": [1.6, 1.4, 1.1], "range_without_RPBE": [1.3, 1.1, 0.9]}}, "backward": {"rev-vdW-DF2_zero_point_change_to_the_top_eV": 0.0, "rev-vdW-DF2_prefactor_over_the_top_at_300_°C_per_s": "2.4e+12", "log10_rate_constant_per_s": {"rev-vdW-DF2": [7.7, 8.6, 9.1], "r²SCAN+rVV10": [7.6, 8.4, 9.0], "optB88-vdW": [7.9, 8.7, 9.3], "RPBE": [7.4, 8.3, 8.9], "range": [0.5, 0.4, 0.4], "range_without_RPBE": [0.3, 0.3, 0.3]}}}, "in_rev-vdW-DF2": {"apart": {"Ni(CH2CHCH2)(CH2CHCH)*": "Ni to 2 Al and 2 Ni; C to 1 Al and 1 Ni; C to 1 Ni (×2)", "Ni(CH2CHCH2)*": "Ni to 2 Al and 2 Ni", "CH2CHCH*": "C to 1 Al and 1 Ni (×2); C to 1 Ni"}, "along_the_path": {"before": {"eV_against_the_top_on_the_structures_mesh": -0.59, "parting_Ni1–C10_Å": 1.97, "bonded": "Ni to 2 Al and 1 Ni; C to 1 Al and 1 Ni; C to 1 Ni; C to 1 Al"}, "top": {"eV_against_the_top_on_the_structures_mesh": 0.0, "parting_Ni1–C10_Å": 2.72, "bonded": "Ni to 2 Al and 1 Ni; C to 1 Al and 1 Ni (×2); C to 1 Ni"}, "after": {"eV_against_the_top_on_the_structures_mesh": -0.44, "parting_Ni1–C10_Å": 4.8, "bonded": "Ni to 2 Al and 2 Ni; C to 1 Al and 1 Ni (×2); C to 1 Ni"}}, "at_the_top": {"bonds_to_the_slab_Å": {"Ni1–Al(s)": [2.34, 2.35], "Ni1–Ni(s)": [2.47], "C10–Al(s)": [2.03], "C10–Ni(s)": [2.1], "C12–Ni(s)": [2.2], "C14–Al(s)": [2.08], "C14–Ni(s)": [2.34]}, "own_bonds_Å": {"Ni1–C2": 2.1, "Ni1–C5": 1.98, "C2–C5": 1.41, "Ni1–C7": 2.05, "C5–C7": 1.42, "C10–C12": 1.41, "C12–C14": 1.47}, "bader_charge_e": -1.88, "bader_charges_e": {"Ni1": -0.34, "C2": -0.13, "C5": -0.08, "C7": -0.13, "C10": -0.74, "C12": -0.1, "C14": -0.61}, "work_function_eV": {"clean": 4.89, "with_it": 4.11}, "d_band_centre_of_the_bonded_atoms_when_clean_eV": -1.53, "largest_move_of_a_slab_atom_Å": 0.25, "wavenumbers_cm-1": "31 50 61 100 125 144 152 185 227 302 320 348 392 403 447 481 484 580 669 712 786 845 871 891 898 930 941 996 1000 1034 1139 1192 1208 1224 1350 1373 1379 1448 1476 2666 2920 2966 3006 3033 3038 3044 3118 3126", "structure_Å": "Ni1 0.00 0.00 1.72; C2 0.15 -1.25 3.39; H3 1.11 -1.66 3.72; H4 -0.63 -1.99 3.19; C5 -0.17 0.09 3.69; H6 0.59 0.73 4.14; C7 -1.33 0.68 3.12; H8 -2.23 0.07 2.95; H9 -1.50 1.75 3.22; C10 2.44 1.19 1.57; H11 2.41 2.15 2.13; C12 3.45 0.31 1.98; H13 4.21 0.65 2.70; C14 3.37 -1.14 1.73; H15 2.30 -1.48 1.83; H16 3.95 -1.76 2.43; Al(s) 1.20 1.00 -0.03; Al(s) -0.54 -1.50 -0.01; Ni(s) -1.31 0.96 -0.14; Ni(s) 3.77 1.12 -0.05; Al(s) 4.51 -1.47 0.02; Ni(s) 1.91 -1.56 -0.05"}}, "doubts": ["Some of these results are doubtful; see the notes after them."], "notes_on_the_results": {"doubts": ["On a rigid slab the saddle has no imaginary mode, so its lowest one is left out of the rates."]}, "run_times": ["a search for a fragment's poses with the learned potential PET-MAD (80 atoms): 963 s on 16 vCPUs (AMD EPYC).", "a search for a step's saddles with the learned potential PET-MAD (80 atoms): 780 s on 16 vCPUs (AMD EPYC).", "rev-vdW-DF2 search for a saddle and its ends in our DFT code, with the learned potential PET-MAD choosing the steps (80 atoms): 809 s on 16 vCPUs (AMD EPYC).", "rev-vdW-DF2 relaxation of a slab in our DFT code (64 atoms): 23 s on 16 vCPUs (AMD EPYC).", "rev-vdW-DF2 single point on a slab in our DFT code, with a search for lower electronic states, 3 runs (64 to 80 atoms): 11 to 227 s each on 16 vCPUs (AMD EPYC).", "r²SCAN+rVV10 single point on a slab in our DFT code, with a search for lower electronic states, 2 runs (64 to 80 atoms): 71 to 129 s each on 16 vCPUs (AMD EPYC).", "optB88-vdW single point on a slab in our DFT code, with a search for lower electronic states, 2 runs (64 to 80 atoms): 18 to 33 s each on 16 vCPUs (AMD EPYC).", "RPBE single point on a slab in our DFT code, with a search for lower electronic states, 2 runs (64 to 80 atoms): 17 to 29 s each on 16 vCPUs (AMD EPYC).", "searches for saddles and their ends with a learned potential, and not DFT (80 atoms): 22 s on one shared H100.", "rev-vdW-DF2 force constants of an adsorbate by finite differences in our DFT code, 3 runs (80 atoms): 247 to 399 s each on 16 vCPUs (AMD EPYC)."]}